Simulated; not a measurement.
{"material": "amorphous Co₄₀B₃₄Fe₂₆", "nominal_atomic_percent": {"B": 34.0, "Co": 40.0, "Fe": 26.0}, "how_its_cells_were_made": "The learned potential PET-OMat-S 1.0 cooled 4 melts of about 100 atoms (starting temperature 2500 to 2700 K) at 69 to 74 K/ps, with its pressure corrected to DFT's, to 45% of their starting temperature, and then to 300 K in a few ps. VASP, in r²SCAN at one k-point, with collinear spin from a ferromagnetic start, then relaxed each glass's atoms and volume at 0 K. So fast a quench leaves more disorder than a real glass has, and the composition may really crystallise or unmix.", "cell": "Number 2 of 4. One cell's values scatter about the glass's.", "atoms_in_the_cell": {"B": 34, "Co": 40, "Fe": 26}, "structure": {"method": "A learned potential's quench, relaxed in r²SCAN by VASP.", "cubic_cell_side_angstrom": 9.697, "positions_angstrom": {"B": [[1.65, 0.88, 8.18], [7.0, 9.21, 4.54], [4.62, 7.46, 5.57], [5.27, 0.63, 7.06], [2.89, 8.32, 1.62], [8.2, 2.81, 1.66], [4.23, 6.77, 3.91], [6.62, 7.34, 8.53], [6.39, 3.82, 9.37], [0.22, 1.73, 5.47], [9.67, 7.17, 3.79], [5.09, 2.4, 9.66], [1.38, 4.96, 1.65], [6.98, 4.25, 4.44], [1.64, 1.97, 0.03], [5.03, 2.05, 1.73], [9.27, 8.61, 9.09], [2.08, 3.61, 2.62], [7.71, 8.26, 7.19], [1.69, 8.26, 6.59], [4.18, 3.43, 2.76], [1.18, 1.09, 1.6], [8.93, 4.19, 7.6], [4.38, 4.35, 6.35], [7.16, 6.62, 6.9], [3.91, 8.37, 3.19], [3.43, 7.66, 6.92], [0.42, 7.09, 9.53], [8.23, 9.34, 0.92], [0.7, 5.09, 7.26], [3.86, 5.65, 9.51], [8.21, 1.41, 8.14], [2.99, 0.75, 4.99], [7.09, 6.75, 1.93]], "Co": [[7.4, 9.39, 8.75], [4.4, 6.99, 1.73], [9.27, 6.93, 7.62], [9.65, 6.34, 1.87], [5.98, 7.82, 3.47], [2.99, 2.17, 1.56], [7.8, 4.78, 1.27], [3.33, 9.67, 7.15], [5.56, 8.35, 7.15], [0.51, 3.1, 1.37], [8.26, 7.82, 5.3], [7.53, 5.35, 8.42], [4.71, 4.05, 1.0], [9.65, 0.83, 9.48], [6.29, 2.05, 8.02], [3.25, 5.19, 2.9], [8.26, 3.11, 9.22], [7.17, 0.31, 6.4], [6.29, 8.49, 1.02], [4.36, 2.25, 6.23], [8.97, 1.06, 2.2], [0.58, 3.73, 5.75], [1.95, 1.77, 6.34], [2.46, 0.09, 3.0], [6.49, 2.13, 4.94], [8.13, 7.24, 0.26], [2.97, 8.35, 5.02], [3.32, 2.04, 8.52], [6.56, 0.63, 2.92], [7.99, 5.94, 3.61], [2.57, 4.04, 7.14], [4.66, 3.99, 8.34], [8.53, 0.8, 4.48], [4.98, 0.33, 9.12], [6.46, 3.1, 2.71], [1.43, 8.53, 8.5], [5.0, 3.96, 4.53], [0.18, 5.11, 9.36], [4.33, 1.68, 3.68], [4.54, 0.0, 1.81]], "Fe": [[5.88, 5.99, 0.23], [9.59, 0.08, 6.97], [4.88, 6.13, 7.5], [8.48, 5.25, 5.81], [4.0, 7.85, 9.16], [6.87, 1.46, 0.72], [1.17, 1.97, 3.64], [5.77, 5.37, 2.82], [2.0, 7.16, 3.17], [8.68, 3.21, 3.83], [2.17, 6.57, 0.73], [3.26, 5.84, 5.47], [2.63, 0.11, 0.27], [8.32, 2.5, 6.45], [5.03, 9.62, 5.03], [0.65, 8.66, 1.46], [8.24, 8.41, 2.85], [0.73, 9.15, 4.62], [2.18, 6.3, 8.0], [2.38, 4.09, 9.65], [0.76, 4.97, 3.7], [6.08, 6.09, 5.23], [0.96, 6.62, 5.58], [6.47, 4.07, 6.67], [2.75, 3.48, 4.72], [0.7, 2.83, 8.12]]}}, "density": {"method": "The volume that VASP's r²SCAN gave after the learned potential's quench.", "known_error": "Against 31 measured amorphous metals it was 3% high on average, and its root-mean-square error in a change was 9%.", "g_per_cm3": 7.61}}